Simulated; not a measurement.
{"formula": "RbAmO2(CO3)", "space_group": "P6_3/mmc", "property": "lattice thermal conductivity", "of": {"temperature_K": 300}, "method": {"name": "harmonic phonons by finite displacements in r²SCAN", "program": "The DFT code for the forces and phonopy 4.13 for the interpolation, with our own scripts for the force constants and sums"}, "notes": ["Its magnetic state has less symmetry than its space group, as has any distortion that comes with it, which can split modes, and where it makes two kinds of one named point, the softer is listed.", "The vibrations are calculated without spin–orbit coupling, which can shift them with such heavy atoms.", "We haven't tested the vibrations of any compound of Np, Pu, Am or Cm against measurement.", "The remaining notes are on the crystal's structure and ground state.", "Nearly all the compounds of Am from which the hull is built are copies of like elements' compounds, so a missing competing phase is likelier than usual.", "A partly filled 5f shell has several states in r²SCAN, and a calculation can end in one that is up to 0.1 eV per atom above the lowest, with another gap and another ranking of the magnetic orders. In our tests against measurement, r²SCAN bound trivalent americium too weakly, by about 0.8 eV for each Am atom, and tetravalent by 0.4. So it can make americium divalent where it really isn't.", "r²SCAN puts the filled 5f levels of americium too high and the empty ones too low, so the real gap may be much wider than r²SCAN's, as it was by 1.5 to 2 eV in our tests of three dioxides.", "r²SCAN can choose the wrong magnetic order, or give one to a crystal that really has none."], "caution": "Some of these results are doubtful; see the notes after them.", "values": {"conductivity_W_per_m_K": null}, "structure": {"cell": {"a": 5.148, "c": 10.5}, "sites": [["Rb", "2a", 0, 0, 0], ["Am", "2c", "1/3", "2/3", 0.25], ["C", "2d", "1/3", "2/3", 0.75], ["O", "4f", "1/3", "2/3", 0.0787], ["O", "6h", 0.8108, 0.6216, 0.25]], "relaxed_in": "r²SCAN", "starting_structure": "a measured one from the Crystallography Open Database"}, "ground_state": {"method": "r²SCAN", "program": "dft", "energy_above_hull_meV_per_atom": 10, "magnetic_order": "antiferromagnetic", "kind_of_order_is_decided_in_this_method": false}, "notes_on_the_results": {"notes": ["No conductivity was calculated, since the Boltzmann equation needs every phonon to be real.", "Harmonic force constants are symmetric, but those from this crystal's frozen waves depart from that by up to 5 eV/Å², where under 0.01 is usual. So the waves' forces are unsound, perhaps because the electrons didn't keep one state as the atoms moved, and they don't show whether the crystal would distort. None of the spectrum's numbers counts as a value.", "With so small a gap the electrons are smeared by 0.15 eV, as a metal's are, which can put some of them across it.", "There are imaginary modes at 4 of the 6 wavevectors that were calculated. The lowest calculated mode is 949i cm⁻¹ at M. It has 94% of its kinetic energy on O, and moves the atoms mostly perpendicular to c. O moves furthest.", "In a magnet with a gap, an imaginary mode of over half the spectrum's highest frequency may mean that the electrons' calculated state is itself unstable, or nearly so, to another order of charges or orbitals. Its size may then be far off, and it needn't show that the real crystal distorts.", "The remaining notes are on the crystal's structure and ground state.", "The ground state's moments on americium are the spins alone, without the orbital moments that spin–orbit coupling brings. The real moments on americium, and their order, may be quite different, or they may vanish.", "The magnetic order is undecided, since the lowest states are too close to rank with confidence.", "The pattern of the opposed spins is in doubt, since the order that was lowest in rougher runs seems to lack a change of structure by which the ground state gained. The gap depends on the order: in r²SCAN and on the same k-points, another state, with a net moment of 4.0 μB per formula unit, has a gap that is 0.11 eV narrower.", "A distortion to a lower symmetry strains the crystal by up to 0.8% and shifts atoms by up to 0.03 Å, which is averaged out in the structure that is given."], "on_the_method": {"known_error": "This calculation's forces are unsound, so the errors that the method had in our tests don't apply to it."}}, "run_times": {"this_property": ["r²SCAN single point, 21 runs (spin-polarised): from 63 s (16 atoms, 192 k-points) to 12 min (32 atoms, 96 k-points) on 16 vCPUs (AMD EPYC), summing to 2.5 h.", "r²SCAN single point, 51 runs (32 atoms, 96 k-points, spin-polarised): 8.4 to 14 min each on 32 vCPUs (AMD EPYC), summing to 8.9 h.", "r²SCAN single point, with its SCF unconverged, 38 runs (32 atoms, 96 k-points, spin-polarised): 12 to 31 min each on 16 vCPUs (AMD EPYC), summing to 9.5 h.", "phonopy, phonon spectrum and thermal properties from given force constants (16 atoms): 2 s on 4 vCPUs (AMD EPYC).", "phonopy, phonon density of states from given force constants (16 atoms): 2 s on 4 vCPUs (AMD EPYC).", "Together these used 475 vCPU-hours."]}}